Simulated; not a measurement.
{"formula": "CaFeSi", "space_group": "Cmme", "property": "relaxed structure and formation energy", "method": {"name": "r²SCAN+rVV10", "program": "dft", "known_error": "On layered crystals in our tests, it missed measured formation enthalpies by 0.08 eV per atom and volumes by 1.9% on average. Its competing phases and elements may have used any of our builds. Put on one zero, their energies agreed within 0.13 meV per atom in nine of ten, but about one magnetic run in fifty ended in another state."}, "notes": ["The hull is built from a list of measured and predicted phases of these elements, in the same method. Most of those were relaxed by a learned potential and then loosely by DFT, which in a few left the potential's cell as it was.", "In our tests the cohesive energies of 22 transition metals missed by 0.4 eV per atom on average, and a compound carries its elements' errors in proportion.", "The states at the Fermi level are averaged over about 0.1 eV.", "The formation energy is relative to fcc Ca, ferromagnetic bcc Fe and diamond Si.", "r²SCAN puts the magnetic metals Cr, Fe and Co too low in energy beside many of their compounds, so one that has been made can seem unstable, most of all where that element is among its competing phases. In our tests, the formation energies of CoSb, Co₂P, Zr₂Co, HfCo₂, FeGe, FeSi and Cr₃Si lay about 0.1 to 0.2 eV per atom above measured ones, but those of Pt's alloys with Cr or Fe (CrPt₃, FePt, FePt₃ and Fe₃Pt) lay about as far below.", "r²SCAN+rVV10 can give a metal moments that are too large, or that the real one lacks, and can choose the wrong order."], "structure": {"cell": {"a": 5.748, "b": 5.903, "c": 6.715}, "sites": [["Ca", "4g", 0, 0.25, 0.3283], ["Fe", "4a", 0.25, 0, 0], ["Si", "4g", 0, 0.25, 0.8118]], "relaxed_in": "r²SCAN+rVV10", "before_relaxation": {"source": "a calculated one from the Alexandria database", "space_group": "Cmcm", "cell": {"a": 3.992, "b": 16.148, "c": 4.03}, "sites": [["Ca", "4c", 0, 0.1102, 0.25], ["Fe", "4c", 0, 0.7494, 0.25], ["Si", "4c", 0, 0.315, 0.25]]}}, "values": {"formation_energy_eV_per_atom": -0.366, "energy_above_hull_meV_per_atom": 62, "cohesive_energy_eV_per_atom": 4.35, "band_gap_eV": 0.0, "states_at_fermi_level_per_eV_per_atom": 0.1, "unenhanced_sommerfeld_coefficient_mJ_per_K2_per_mol_of_atoms": 0.23, "density_g_per_cm3": 3.61, "volume_Å3_per_atom": 18.99, "magnetic_order": "antiferromagnetic", "kind_of_order_is_decided_in_this_method": true, "net_moment_μB_per_formula_unit": 0.0, "dimensions_of_bonding": 3, "is_polar": false, "nearest_neighbours_Å": {"Fe–Si": 2.42, "Ca–Fe": 3.02}, "neighbours": {"Ca": "4 Fe at 3.02 Å, 6 Si at 3.02 to 3.47 Å and 4 Ca (2 at 3.69 and 2 at 3.75 Å)", "Fe": "4 Si at 2.42 Å, 4 Fe (2 at 2.87 and 2 at 2.95 Å) and 4 Ca at 3.02 Å", "Si": "4 Fe at 2.42 Å and 5 Ca (2 at 3.02, 2 at 3.10 and 1 at 3.25 Å) [1 more Ca at 3.47 Å]"}, "shortest_distances_of_other_pairs_Å": {"Si–Si": 3.83}, "lowest_mixture_of_other_formulas": [{"formula": "CaSi", "space_group": "Cmcm", "share_of_atoms": 0.41, "formation_energy_eV_per_atom": -0.623, "structure_is_from": "the Materials Project"}, {"formula": "Fe13Si2", "space_group": "C2/m", "share_of_atoms": 0.385, "formation_energy_eV_per_atom": -0.141, "structure_is_by_analogy": true}, {"formula": "Ca5Si3", "space_group": "I4/mcm", "share_of_atoms": 0.205, "formation_energy_eV_per_atom": -0.574, "structure_is_from": "the Materials Project"}], "energy_above_that_mixture_meV_per_atom": 62}, "notes_on_the_results": {"notes": ["A learned potential took the first steps in at least one of the crystal's relaxations, and DFT finished the one that gave this structure. No distortion of lower symmetry was looked for, except any that an order of spins or orbitals brings, so the crystal may be unstable against one.", "The crystal's relaxation began in space group Cmcm with 6 atoms in the primitive cell, and didn't keep that symmetry.", "Another structure of this formula, one built by analogy with a form of CaCoSi, in space group P4/nmm, is level with the crystal, and has nearly the same volume.", "It has no gap, as the valence and conduction bands overlap, by at least 0.38 eV."]}, "run_times": {"relaxation_and_ground_state": ["The learned potential PET-OMat, first guess at the structure, which DFT may not use (6 atoms): 16 s on 4 vCPUs (AMD EPYC).", "r²SCAN+rVV10 single point, 18 runs (6 atoms): from 4 s (72 k-points, spin-polarised) to 27 s (280 k-points, spin-polarised, light settings) on 4 vCPUs, summing to 4.5 min.", "r²SCAN+rVV10 single point, 19 runs (12 atoms, light settings): from 5 s (144 k-points, spin-polarised) to 47 s (192 k-points, spin-polarised) on 16 vCPUs, summing to 4.0 min.", "r²SCAN+rVV10 relaxation, 16 runs: from 3 s (6 atoms, 320 k-points, 2 steps) to 38 s (12 atoms, 192 k-points, spin-polarised, 12 steps) on 16 vCPUs, summing to 5.0 min.", "r²SCAN+rVV10 relaxation, 2 runs (6 atoms, 189 k-points, 4 steps): 11 s each on 4 vCPUs (Intel Xeon).", "r²SCAN+rVV10 single point, 19 runs (spin-polarised): from 10 s (6 atoms, 72 k-points) to 1.9 min (12 atoms, 48 k-points) on 4 vCPUs (Intel Xeon), summing to 16 min.", "r²SCAN+rVV10 single point, 2 runs (12 atoms, 972 k-points, spin-polarised): 38 s to 4.0 min each on 16 vCPUs (Intel Xeon).", "r²SCAN+rVV10 relaxation, 7 runs (spin-polarised): from 25 s (12 atoms, 200 k-points, 2 steps) to 2.0 min (12 atoms, 200 k-points, 6 steps) on 16 vCPUs (Intel Xeon), summing to 6.3 min.", "r²SCAN+rVV10 relaxation, 4 runs (6 atoms, spin-polarised): from 27 s (384 k-points, 2 steps) to 8.4 min (336 k-points, 12 steps) on 4 vCPUs (Intel Xeon), summing to 11 min.", "r²SCAN+rVV10 single point, 2 runs (spin-polarised, light settings): 43 s (6 atoms, 288 k-points) and 71 s (12 atoms, 144 k-points) on 4 vCPUs (Intel Xeon).", "r²SCAN+rVV10 single point with band energies (12 atoms, 384 k-points, bands at 268 k-points, spin-polarised): 63 s on 16 vCPUs (Intel Xeon).", "r²SCAN+rVV10 single point with band energies, 2 runs (12 atoms, 384 k-points, bands at 22 k-points, spin-polarised): 83 s to 3.7 min each on 4 vCPUs (Intel Xeon).", "Together these used 8.2 vCPU-hours."]}}